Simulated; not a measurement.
{"formula": "Na2NbBr6", "space_group": "R-3", "property": "effective masses", "method": {"name": "r²SCAN+rVV10 without spin–orbit coupling or phonons, as the bare bands' conductivity masses, averaged over each edge's carriers at 300 K", "program": "The DFT code and BoltzTraP2 26.3.1", "known_error": "We have no test on magnets or on bands as narrow as its holes', whose masses depend strongly on the functional, and whose real carriers often hop as small polarons."}, "notes": ["A carrier's mass is the harmonic mean over directions.", "The distance to the next band is the least at one k-point, among the states within 0.1 eV of the edge.", "A density-of-states mass is that of one band with both spins which would hold as many carriers.", "The moments are held in their order, which a real crystal may have lost at 300 K. Another order, even of nearly the same energy, can halve or double a heavy mass.", "Coordinates of k are in the reciprocal axes of the conventional cell.", "The remaining notes are on the crystal's structure and ground state.", "Without a U, the gap in r²SCAN+rVV10 of a compound with moments on an open d shell can be several times too narrow.", "r²SCAN+rVV10 can choose the wrong magnetic order, or give one to a crystal that really has none."], "caution": "Some of these results are doubtful; see the notes after them.", "values": {"electron_mass_mₑ": 3.0, "electron_masses_by_direction_mₑ": {"in the ab plane": 3.4, "along c": 2.4}, "electron_density_of_states_mass_mₑ": 3.7, "effective_density_of_conduction_states_at_300_K_per_cm3": 1.8e+20, "conduction_bottom_at": "zone-boundary point k = (0.5, 0, 0.5)", "distance_to_the_next_conduction_band_of_its_spin_eV": 0.0, "distance_to_the_conduction_bottom_of_the_other_spin_eV": 0.5, "hole_mass_mₑ": 4.1, "hole_masses_by_direction_mₑ": {"in the ab plane": 5.3, "along c": 2.9}, "hole_density_of_states_mass_mₑ": 6.0, "effective_density_of_valence_states_at_300_K_per_cm3": 3.7e+20, "valence_top_at": "near k = (0.27, 0.18, 1.39)", "distance_to_the_next_valence_band_of_its_spin_eV": 1.83, "distance_to_the_valence_top_of_the_other_spin_eV": 1.79}, "structure": {"cell": {"a": 7.058, "c": 18.292}, "sites": [["Na", "6c", 0, 0, 0.2003], ["Nb", "3a", 0, 0, 0], ["Br", "18f", 0.0112, 0.3946, 0.7473]], "relaxed_in": "r²SCAN+rVV10", "starting_structure": "a calculated one from the Alexandria database"}, "ground_state": {"method": "r²SCAN+rVV10", "program": "dft", "energy_above_hull_meV_per_atom": 50, "magnetic_order": "ferromagnetic"}, "notes_on_the_results": {"notes": ["The gap of these bands, 0.32 eV, is well under HSE06's, 1.39, so their edges may be other states than the real ones, or have other shapes."]}, "run_times": {"this_property": ["r²SCAN+rVV10 single point with band energies, 6 runs (9 atoms, 256 k-points, spin-polarised): from 7 s (bands at 1 k-point) to 40 s (bands at 320 k-points) on 16 vCPUs (Intel Xeon), summing to 2.2 min.", "BoltzTraP2, band interpolation and Boltzmann transport (9 atoms, 3 bands, 379 irreducible k-points): 4 s on 4 vCPUs (Intel Xeon).", "Together these used 36 vCPU-minutes."]}}